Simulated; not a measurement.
{"formula": "La8InAl7O24", "space_group": "Pm-3m", "property": "relaxed structure and formation energy", "method": {"name": "r²SCAN", "program": "dft", "known_error": "On oxides and halides in our tests, it missed measured formation enthalpies by 0.07 eV per atom and volumes by 1% on average. Its competing phases and elements may have used any of our builds. Put on one zero, their energies agreed within 0.13 meV per atom in nine of ten, but about one magnetic run in fifty ended in another state."}, "notes": ["A learned potential took the relaxation's first steps, and DFT finished it. No distortion of lower symmetry was looked for, except any that an order of spins or orbitals brings, so the crystal may be unstable against one.", "The hull is built from a list of measured and predicted phases of these elements, in the same method. Most of those were relaxed by a learned potential and then loosely by DFT, which in a few left the potential's cell as it was.", "A label such as Al1 counts that element's sites, in the structure's order.", "Our list of phases has no other structure of this formula, so none was compared.", "The relaxed crystal is itself among the listed phases, one from the Materials Project.", "The gap in r²SCAN is typically 20 to 30% too narrow, by our tests."], "caution": "Some of these results are doubtful; see the notes after them.", "structure": {"cell": {"a": 7.663}, "sites": [["La", "8g", 0.2528, 0.2528, 0.2528], ["In", "1a", 0, 0, 0], ["Al", "1b", 0.5, 0.5, 0.5], ["Al", "3c", 0, 0.5, 0.5], ["Al", "3d", 0.5, 0, 0], ["O", "6e", 0.2667, 0, 0], ["O", "6f", 0.2517, 0.5, 0.5], ["O", "12h", 0.2527, 0.5, 0]], "relaxed_in": "r²SCAN", "before_relaxation": {"source": "a calculated one from the Materials Project", "space_group": "Pm-3m", "cell": {"a": 7.72}, "sites": [["La", "8g", 0.2533, 0.2533, 0.2533], ["In", "1a", 0, 0, 0], ["Al", "1b", 0.5, 0.5, 0.5], ["Al", "3c", 0, 0.5, 0.5], ["Al", "3d", 0.5, 0, 0], ["O", "6e", 0.2671, 0, 0], ["O", "6f", 0.2518, 0.5, 0.5], ["O", "12h", 0.2531, 0.5, 0]]}}, "values": {"formation_energy_eV_per_atom": -3.468, "energy_above_hull_meV_per_atom": 47, "cohesive_energy_eV_per_atom": 6.65, "band_gap_eV": 3.84, "density_g_per_cm3": 6.64, "volume_Å3_per_atom": 11.25, "magnetic_order": "none", "dimensions_of_bonding": 3, "is_polar": false, "nearest_neighbours_Å": {"Al–O": 1.79, "In–O": 2.04, "La–O": 2.68}, "neighbours": {"La": "12 O (3 at 2.68, 6 at 2.71 and 3 at 2.74 Å) [LaO₁₂ cuboctahedron]", "In": "6 O at 2.04 Å [InO₆ octahedron]", "Al1, Al2 and Al3": "6 O at 1.79 to 1.94 Å [AlO₆ octahedron]", "O1": "1 Al at 1.79 Å, 1 In at 2.04 Å (Al–O–In 180°) and 4 La at 2.74 Å", "O2 and O3": "2 Al at 1.89 to 1.94 Å (180° apart) and 4 La at 2.68 to 2.71 Å"}, "shortest_distances_of_other_pairs_Å": {"La–Al": 3.28, "La–In": 3.36, "La–La": 3.79, "In–Al": 3.83, "Al–Al": 3.83}, "lowest_mixture_of_other_formulas": [{"formula": "LaAlO3", "space_group": "R-3c", "share_of_atoms": 0.875, "formation_energy_eV_per_atom": -3.617, "structure_is_from": "the Materials Project"}, {"formula": "LaInO3", "space_group": "Pnma", "share_of_atoms": 0.125, "formation_energy_eV_per_atom": -2.798, "structure_is_from": "the Materials Project"}], "energy_above_that_mixture_meV_per_atom": 47}, "notes_on_the_results": {"notes": ["Through its 12 O, La shares faces with 6 La, 1 In and 7 Al, and corners with 12 La. Through its 6 O, In shares faces with 8 La, and corners with 6 Al. Through their 6 O, Al1 and Al2 each share faces with 8 La, and corners with 6 Al (Al–O–Al 180°). Through its 6 O, Al3 shares faces with 8 La, and corners with 2 In and 4 Al (Al–O–Al 180°).", "The formation energy is relative to double hcp La, tetragonal In, fcc Al and O₂ molecules.", "No moments survive from a start with parallel spins.", "Whether the band gap is direct is left open, since the calculated cell is nearly 8 copies of a smaller one, whose bands it folds together."]}, "run_times": {"relaxation_and_ground_state": ["The learned potential PET-MAD, first guess at the structure, which DFT may not use (40 atoms): 16 s on 4 vCPUs (AMD EPYC).", "r²SCAN single point, 2 runs (40 atoms): 12 s (5×5×5 k-mesh) and 18 s (3×3×3 k-mesh, spin-polarised) on 4 vCPUs.", "r²SCAN relaxation (40 atoms, 3×3×3 k-mesh, 5 steps): 3 s on one H100 GPU.", "r²SCAN single point with band energies, 2 runs (40 atoms, 3×3×3 k-mesh, bands at 14 k-points): 5 to 10 s each on 16 vCPUs (AMD EPYC).", "r²SCAN single point with band energies (40 atoms, 3×3×3 k-mesh, bands at 2 k-points): 7 s on 4 vCPUs (Intel Xeon 6975P-C).", "Together these used 7.5 vCPU-minutes and 3 s of an H100."]}}